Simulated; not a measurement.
{"formula": "C11H9NO2Se", "space_group": "P-1", "property": "band gap", "method": {"name": "HSE06, without phonons or spin–orbit coupling, but for the values that name the coupling", "program": "dft", "known_error": "In our tests on crystals of molecules or rare-gas atoms, HSE06's gap was 2 to 4.6 eV narrower than our G₀W₀'s and 3.8 narrower than one measured band gap, though 0.3 above one edge of absorption."}, "notes": ["HSE06's band edges were sought on its k-mesh, at points where the ground state's bands lie at or near their edges, and where its own levels pointed to a narrower gap. So a place that symmetry doesn't fix is usually taken from those bands, and is only rough.", "Coordinates of k are in the reciprocal axes of the conventional cell."], "structure": {"cell": {"a": 6.042, "b": 7.715, "c": 11.147, "alpha": 80.52, "beta": 82.81, "gamma": 75.66}, "sites": [["C", "2i", 0.0351, 0.2598, 0.0989], ["C", "2i", 0.0924, 0.7548, 0.1264], ["C", "2i", 0.1359, 0.1764, 0.8958], ["C", "2i", 0.1977, 0.184, 0.0107], ["C", "2i", 0.1925, 0.6732, 0.9262], ["C", "2i", 0.2388, 0.6174, 0.6091], ["C", "2i", 0.2587, 0.6806, 0.0399], ["C", "2i", 0.3204, 0.7729, 0.5997], ["C", "2i", 0.3818, 0.4506, 0.6467], ["C", "2i", 0.4015, 0.5449, 0.3282], ["C", "2i", 0.4571, 0.2418, 0.3719], ["H", "2i", 0.0866, 0.2649, 0.1876], ["H", "2i", 0.0666, 0.6244, 0.5876], ["H", "2i", 0.2128, 0.905, 0.5721], ["H", "2i", 0.2618, 0.1181, 0.8264], ["H", "2i", 0.3189, 0.6166, 0.8567], ["H", "2i", 0.3733, 0.1284, 0.0326], ["H", "2i", 0.3276, 0.3253, 0.6536], ["H", "2i", 0.4362, 0.631, 0.06], ["H", "2i", 0.3886, 0.1233, 0.3762], ["O", "2i", 0.0401, 0.1955, 0.6235], ["O", "2i", 0.3385, 0.9269, 0.2627], ["N", "2i", 0.3174, 0.4012, 0.3355], ["Se", "2i", 0.1876, 0.7753, 0.2808]], "relaxed_in": "r²SCAN+rVV10", "starting_structure": "a measured one from the Crystallography Open Database"}, "values": {"band_gap_eV": 4.85, "gap_type": "indirect", "valence_top_at": "zone-boundary point k = (0.5, 0, 0.5)", "conduction_bottom_at": "near k = (−0.26, 0.28, 0.32)", "least_direct_gap_eV": 4.91, "least_direct_gap_at": "zone-boundary point k = (0.5, 0, 0)", "band_gap_with_spin_orbit_eV": 4.85}, "ground_state": {"method": "r²SCAN+rVV10", "program": "dft", "energy_above_hull_meV_per_atom": 368, "band_gap_eV": 3.95, "magnetic_order": "none"}, "notes_on_the_results": {"notes": ["Spin–orbit coupling doesn't change the gap in r²SCAN on this structure, and so is taken not to change HSE06's."]}, "run_times": {"this_property": ["HSE06 single point with band energies (48 atoms, 12 k-points, bands at 8 k-points): 46 s on 16 vCPUs (Intel Xeon).", "r²SCAN single point, 2 runs (48 atoms): 18 s (90 k-points) and 32 s (24 k-points) on 16 vCPUs (Intel Xeon).", "r²SCAN single point with band energies, 3 runs (48 atoms, 24 k-points): from 9 s (bands at 15 k-points) to 20 s (bands at 88 k-points) on 16 vCPUs (Intel Xeon), summing to 44 s.", "r²SCAN+SOC single point with band energies (48 atoms, 24 k-points, with a search for the band edges over many further k-points): 77 s on 16 vCPUs (Intel Xeon).", "Together these used 58 vCPU-minutes.", "Of these, the runs added for a study of the band edges with spin–orbit coupling (methods run: r²SCAN, r²SCAN+SOC) used 46 vCPU-minutes.", "A calculation may also rest on runs that weren't added for it."]}}